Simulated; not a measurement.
{"formula": "ScMn3P2", "space_group": "C2/m", "property": "relaxed structure and formation energy", "method": {"name": "r²SCAN", "program": "dft", "known_error": "On magnetic metals in our tests, it missed measured formation enthalpies by 0.08 eV per atom and volumes by 2% on average. Its competing phases and elements may have used any of our builds. Put on one zero, their energies agreed within 0.13 meV per atom in nine of ten, but about one magnetic run in fifty ended in another state."}, "notes": ["A learned potential took the relaxation's first steps, and DFT finished it. No distortion of lower symmetry was looked for, except any that an order of spins or orbitals brings, so the crystal may be unstable against one.", "The hull is built from a list of measured and predicted phases of these elements, in the same method. Most of those were relaxed by a learned potential and then loosely by DFT, which in a few left the potential's cell as it was.", "In our tests the cohesive energies of 22 transition metals missed by 0.4 eV per atom on average, and a compound carries its elements' errors in proportion.", "The states at the Fermi level are averaged over about 0.1 eV.", "A label such as Sc1 counts that element's sites, in the structure's order.", "Our list of phases has no other structure of this formula, so none was compared.", "r²SCAN can give a metal moments that are too large, or that the real one lacks, and can choose the wrong order."], "caution": "Some of these results are doubtful; see the notes after them.", "values": {"formation_energy_eV_per_atom": -0.786, "energy_above_hull_meV_per_atom": 83, "cohesive_energy_eV_per_atom": 4.2, "band_gap_eV": 0.0, "states_at_fermi_level_per_eV_per_atom": 0.4, "unenhanced_sommerfeld_coefficient_mJ_per_K2_per_mol_of_atoms": 0.95, "density_g_per_cm3": 5.49, "volume_Å3_per_atom": 13.69, "magnetic_order": "antiferromagnetic", "kind_of_order_is_decided_in_this_method": false, "net_moment_μB_per_formula_unit": 0.0, "dimensions_of_bonding": 3, "is_polar": false, "nearest_neighbours_Å": {"Mn–P": 2.21, "Sc–P": 2.73}, "neighbours": {"Sc1": "6 P (4 at 2.85 and 2 at 3.10 Å), 10 Mn (4 at 2.95, 2 at 3.12 and 4 at 3.33 Å) and 2 Sc at 3.54 Å [ScP₆ octahedron, angles 77 to 103°]", "Sc2": "6 P (2 at 2.73, 2 at 2.74 and 2 at 2.89 Å), 11 Mn at 2.96 to 3.49 Å and 2 Sc at 3.54 Å [ScP₆ trigonal prism]", "Mn1": "4 P (2 at 2.25 and 2 at 2.60 Å), 4 Mn at 2.51 Å and 4 Sc at 3.11 Å", "Mn2": "4 P (2 at 2.36 and 2 at 2.40 Å), 5 Mn (2 at 2.51, 1 at 2.53 and 2 at 2.61 Å) and 3 Sc (1 at 2.96, 1 at 3.12 and 1 at 3.26 Å)", "Mn3": "4 P (1 at 2.21 and 3 at 2.32 Å), 5 Mn (1 at 2.53, 2 at 2.59 and 2 at 2.62 Å) and 3 Sc (2 at 3.04 and 1 at 3.21 Å) [MnP₄ tetrahedron, angles 100 to 114°]", "Mn4": "4 P (1 at 2.33 and 3 at 2.38 Å), 3 Mn (1 at 2.63 and 2 at 2.81 Å) and 4 Sc (2 at 3.04 and 2 at 3.33 Å) [MnP₄ tetrahedron, angles 96 to 118°]", "Mn5": "4 P (2 at 2.36, 1 at 2.37 and 1 at 2.52 Å), 5 Mn (2 at 2.61, 2 at 2.62 and 1 at 2.63 Å) and 3 Sc (2 at 2.95 and 1 at 3.36 Å)", "P1": "6 Mn (1 at 2.32, 2 at 2.36 and 3 at 2.38 Å) and 3 Sc (2 at 2.89 and 1 at 3.10 Å)", "P2": "7 Mn at 2.21 to 2.40 Å and 2 Sc at 2.73 Å", "P3": "5 Mn at 2.33 to 2.60 Å and 4 Sc (2 at 2.74 and 2 at 2.85 Å)"}, "lowest_mixture_of_other_formulas": [{"formula": "ScMn5P3", "space_group": "P2_1/m", "share_of_atoms": 0.75, "formation_energy_eV_per_atom": -0.783, "structure_is_by_analogy": true}, {"formula": "ScP", "space_group": "Fm-3m", "share_of_atoms": 0.167, "formation_energy_eV_per_atom": -1.693, "structure_is_from": "the Materials Project"}, {"formula": "Mn", "share_of_atoms": 0.083}], "energy_above_that_mixture_meV_per_atom": 83}, "structure": {"cell": {"a": 15.442, "b": 3.542, "c": 9.365, "beta": 105.72}, "sites": [["Sc", "2a", 0, 0, 0], ["Sc", "4i", 0.1509, 0, 0.6986], ["Mn", "2d", 0, 0.5, 0.5], ["Mn", "4i", 0.0461, 0, 0.3454], ["Mn", "4i", 0.2157, 0, 0.4], ["Mn", "4i", 0.3232, 0, 0.0286], ["Mn", "4i", 0.3771, 0, 0.7856], ["P", "4i", 0.2057, 0, 0.1484], ["P", "4i", 0.3593, 0, 0.5266], ["P", "4i", 0.4596, 0, 0.2116]], "relaxed_in": "r²SCAN", "before_relaxation": {"source": "a calculated one from the Alexandria database", "space_group": "C2/m", "cell": {"a": 15.088, "b": 3.589, "c": 9.21, "beta": 106.65}, "sites": [["Sc", "2a", 0, 0, 0], ["Sc", "4i", 0.1565, 0, 0.7003], ["Mn", "2d", 0, 0.5, 0.5], ["Mn", "4i", 0.0442, 0, 0.3454], ["Mn", "4i", 0.2116, 0, 0.3941], ["Mn", "4i", 0.3198, 0, 0.0244], ["Mn", "4i", 0.3781, 0, 0.7888], ["P", "4i", 0.2015, 0, 0.1411], ["P", "4i", 0.3576, 0, 0.5291], ["P", "4i", 0.4598, 0, 0.2126]]}}, "notes_on_the_results": {"notes": ["Through its 6 P, Sc1 shares edges with 4 Sc and 10 Mn, and corners with 8 Sc (Sc–P–Sc 141 to 152°) and 12 Mn. Through its 6 P, Sc2 shares faces with 2 Sc, edges with 1 Sc and 11 Mn, and corners with 4 Sc (Sc–P–Sc 141 to 152°) and 14 Mn. Through its 4 P, each Mn shares edges with 3 to 5 Sc and 3 to 7 Mn, and corners with 3 to 6 Sc and 6 to 13 Mn (Mn–P–Mn 96 to 143°).", "The formation energy is relative to hcp Sc (ferromagnetic in r²SCAN, unlike the real metal; the moments lower that metal by about 40 meV per Sc atom), antiferromagnetic δ-Mn (lower in r²SCAN than its usual form) and black P (measured enthalpies usually start from red P or else from white P, which lies higher).", "The magnetic order is undecided, since the lowest states are too close to rank with confidence.", "A non-collinear magnetic order, of which none was calculated, is likely to be lower."]}, "run_times": {"relaxation_and_ground_state": ["The learned potential PET-OMat, first guess at the structure, which DFT may not use (18 atoms): 11 s on 4 vCPUs (AMD EPYC).", "r²SCAN single point (18 atoms, 60 k-points, spin-polarised): 17 s on 4 vCPUs (AMD EPYC).", "r²SCAN single point, 79 runs: from 5 s (18 atoms, 144 k-points, light settings) to 2.4 min (36 atoms, 216 k-points, spin-polarised) on 16 vCPUs, summing to 38 min.", "r²SCAN relaxation, 8 runs (spin-polarised): from 25 s (18 atoms, 180 k-points, 6 steps) to 1.8 min (36 atoms, 84 k-points, 7 steps) on 16 vCPUs, summing to 8.2 min.", "r²SCAN single point (18 atoms, 120 k-points, spin-polarised, light settings): 29 s on 16 vCPUs (AMD EPYC).", "r²SCAN single point with band energies (36 atoms, 216 k-points, bands at 155 k-points, spin-polarised): 4.2 min on 16 vCPUs (Intel Xeon).", "Together these used 14 vCPU-hours."]}}